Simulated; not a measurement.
{"property": "binding of a point defect to a dislocation", "host": "SiC", "host_structure": "zinc-blende", "dislocation": "90° Shockley partial", "burgers_vector": "1/6⟨112⟩, 1.78 Å long", "line": "⟨110⟩", "glide_plane": "{111}", "core": "C core", "form": "glide set, with the double-period reconstruction", "defect": "Sc in place of Si", "series": ["Substitutes for Si, and its vacancy, at the 90° Shockley partial (C core; double period) in 3C-SiC, by defect", "Sc in place of Si at the dislocations of 3C-SiC, by dislocation"], "definition": "The defect's energy in the perfect crystal less that at its best place found at the core, each over the same cell without it, so that a positive value means attraction. The defect is defined by the atoms added and removed, and may take any shape. The main value has the Fermi level at the middle of each method's own gap, and on each side the charge that HSE06 makes stable there, among those found. The cores' own bands keep their filling.", "cell": "A periodic cell of 576 atoms, 12.3 Å long along the line, has two straight dislocations of opposite sign, joined by a ribbon of intrinsic stacking fault. Each lies 15 Å from the nearest other, and the cell was strained to cancel its mean stress, except along the line. The two cores are chemically unlike. One dislocation takes the defect.", "method": "Plane-wave PAW DFT in our DFT code, at 0 K, with no vibrations or spin–orbit coupling. Every run has a cutoff of 330 eV (the middle of its fade, and below the program's default for many elements) and Gaussian smearing of 0.01 eV. r²SCAN relaxed the structures, at its own lattice. The values in HSE06 and a dielectric-dependent r²SCAN hybrid (15.3% exact exchange, which is 1/ε∞ in r²SCAN) are single points on those. Each supercell's energy follows our DFT code's search for lower electronic states, magnetic ones included. The reference is a perfect supercell of 576 atoms with the same length along the line. Forces are under 0.02 eV/Å, at the k-point (¼, ¼, ¼). Charged cells have Kumagai and Oba's correction, with r²SCAN's static permittivity (a mean of 9.8), and the two cells are aligned by the potential at the atoms farthest from the cores. A charge counts only where our own test finds its carriers bound to the defect, and not spread through the cell or along a core. A carrier that only a hybrid's own relaxation would trap is missed.", "search": "At the core the learned potential PET-MAD made 65 relaxations, from unlike sites and from random leaps. At each charge of the main search another learned potential relaxed 45 starts. DFT relaxed 13 structures: the lowest of those and some sites picked for their strain or bonding, and at other charges its own lowest and some with a bond opened. The perfect crystal was searched likewise, with 3 in DFT.", "known_errors": "This kind of calculation missed its small check against measurements. In Si, r²SCAN binds neutral O 44% and neutral B 90% more strongly than measured, and neutral Au 53% more weakly, though measurements average over sites. A weaker check of sites, mostly against images of nitride alloys, passed with 9 of 10: in eight cases in GaN, AlN and diamond (four from one experiment) r²SCAN puts the solute on the observed side of the core, as its size alone would, and in GaN it picks the dislocation that gathers more Al, but not the one that gathers more Mg. Binding energies in other hosts, and the charge levels, are unchecked. In 15 repeats, a cell with 1.8 times the atoms changed r²SCAN's binding by 0.025 eV (3%) on average, and by up to 0.08 eV (20%) for a charged dopant in GaAs. In 5, a longer line changed it by 0.016 eV (1%) on average. In 29 random cases, two searches from different seeds, one twice as wide and neither with exchanges of atoms, gave main values within 0.05 eV in 25. For a vacancy and an interstitial in SiC they differed by 0.6 and 0.7 eV (19 and 66%). In 6 cases the energy at some charge differed by over 0.1 eV, so the other charges and the levels are less sure. On 67 bindings in 14 semiconductors, r²SCAN in VASP differed by 0.024 eV (2%) on average, and at most by 0.18 eV (43%), for Cu in InP. That leaves out five in which VASP ended in another spin state, and those in which it gave no value. In 58 tests of r²SCAN, PBEsol and RPBE on small cells, these settings gave forces within 0.5% of those at 600 eV with the default cores.", "charge": {"at_the_core": 0, "in_the_perfect_crystal": -1}, "binding_energy_eV": {"r²SCAN": 1.49, "HSE06": 1.57, "dielectric-dependent r²SCAN hybrid": 1.56}, "agreement": "All find attraction. They span 0.08 eV, or 5% of their mean size.", "by_charge": {"+3": {"r²SCAN at the core": "leaves holes in a band", "r²SCAN in the perfect crystal": "not calculated"}, "+1": {"r²SCAN at the core": "4 C at 2.03–2.34 Å, 0.0 μB, but not stable while the clean core is neutral, so the core itself may hold these carriers", "r²SCAN in the perfect crystal": "leaves holes in a band"}, "0": {"r²SCAN at the core": "4 C at 2.04–2.35 Å, 1.0 μB", "r²SCAN in the perfect crystal": "4 C at 2.10–2.16 Å, 1.0 μB", "binding_eV": {"r²SCAN": 2.04, "HSE06": 2.12}}, "−1": {"r²SCAN at the core": "4 C at 2.06–2.31 Å, 0.0 μB", "r²SCAN in the perfect crystal": "4 C at 2.10–2.11 Å, 0.0 μB", "binding_eV": {"r²SCAN": 1.44, "HSE06": 1.46}}}, "charge_levels": {"about": "Transitions between the charges that count, in eV above the perfect crystal's valence edge, so with no shallow, hydrogen-like ones. HSE06 has only the charges that r²SCAN makes stable in or near its gap, at the core or in the crystal. The core's are given only within the window in which the clean core stays neutral, as judged by the clean array's bands and by opening a bond to trap two carriers.", "r²SCAN": {"crystal's_gap": 1.72, "in_the_perfect_crystal": {"0/−1": 0.31}, "window": [0.52, 1.72], "at_the_core": {"0/−1": 0.91}, "binding_eV_with_the_Fermi_level_at_the_window's_ends": [1.83, 1.44]}, "HSE06": {"crystal's_gap": 2.23, "in_the_perfect_crystal": {"0/−1": 0.57}, "window": [0.55, 2.23], "at_the_core": {"0/−1": 1.22}, "binding_eV_with_the_Fermi_level_at_the_window's_ends": [2.12, 1.46]}}, "by_place": {"about": "r²SCAN's binding at each unlike place that it relaxed, with the charge −1 there and in the perfect crystal.", "columns": ["x from the core's middle (Å)", "y", "the clean site's volume (% over the crystal's)", "nearest atoms", "binding (eV)"], "rows": [[-0.2, 0.6, 5.1, "4 C at 2.06–2.31 Å", 1.44], [1.8, 3.0, 6.6, "4 C at 2.12–2.21 Å", 1.43], [3.1, 0.6, 6.8, "4 C at 2.07–2.18 Å", 1.17], [-0.2, 0.6, 4.4, "4 C at 2.06–2.23 Å", 1.01], [-8.8, -6.9, 0.2, "4 C at 2.10–2.11 Å", 0.01, "between the dislocations"], [-1.7, -4.5, -4.6, "4 C at 2.05–2.08 Å", -0.79]]}, "structures_in_r²SCAN": {"about": "Of the main states. Atoms are given in Å from the guest, with z along the line, and at the core y normal to {111}. The crystal's nearest neighbours are 1.89 Å apart. A Löwdin charge depends on its basis, and suits only a comparison of the two places.", "clean_core": {"period_ang": 6.16, "in_6.16_ang_of_line": {"rings_of_3_4_5_or_7_atoms": {"5": 4, "7": 8}, "atoms_without_their_four_usual_neighbours": {"C bonded to 1 C and 3 Si": 4}}, "shortest_and_longest_bonds_ang": {"Si–C": [1.82, 2.01], "C–C": [1.68, 1.69]}, "least_and_greatest_bond_angle_deg": [92, 136]}, "at_the_core": {"ang_from_the_core's_middle": 0.6, "side": "away from the extra half-plane (stretched)", "clean_site's_Voronoi_volume_percent_over_the_crystal's": 5.1, "clean_site's_neighbours": {"C": 4}, "electron's_potential_energy_at_the_clean_site_over_the_far_atoms'_eV": -0.18, "nearest_atoms": "4 C at 2.04–2.35 Å", "ang_off_its_site": 0.35, "host_atoms_that_moved_over_0.3_bonds": 0, "Lowdin_charge_e": 1.04, "moment_added_to_the_cell_muB": 1.0, "guest's_Hirshfeld_moment_muB": 0.06, "atoms": ["Sc 0.00 0.00 0.00", "C 0.89 -0.79 -1.66", "C 0.28 2.08 -0.48", "C -2.04 -0.71 -0.55", "C -0.49 -0.92 2.11", "C 2.34 -0.72 -0.78", "Si -0.64 2.57 1.06", "Si 0.10 -2.65 1.24", "Si -2.83 -0.01 0.94", "Si 0.79 0.02 3.01", "Si 0.30 -2.55 -1.93", "C -1.95 -0.78 2.45", "C 0.36 1.89 2.64", "C -2.51 1.90 1.02", "Si 3.18 0.05 0.89", "Si -0.62 2.55 -2.02", "Si 2.09 2.58 -0.55", "C 1.02 -3.21 -0.35"]}, "in_the_perfect_crystal": {"nearest_atoms": "4 C at 2.10–2.11 Å", "ang_off_its_site": 0.01, "host_atoms_that_moved_over_0.3_bonds": 0, "Lowdin_charge_e": 1.04, "moment_added_to_the_cell_muB": 0.0, "charge_correction_eV": 0.08, "atoms": ["Sc 0.00 0.00 0.00", "C 1.00 -0.71 1.71", "C 1.00 -0.71 -1.71", "C 0.00 2.11 0.00", "C -1.98 -0.71 0.00", "Si 0.02 -0.02 3.10", "Si 0.02 -0.02 -3.10", "Si -2.70 -0.02 1.54", "Si -0.88 2.55 1.54", "Si -2.70 -0.02 -1.54", "Si -0.88 2.55 -1.54", "Si 1.78 2.55 0.00", "Si -1.81 -2.53 0.00", "Si 2.69 -0.02 1.57", "Si 2.69 -0.02 -1.57", "Si 0.91 -2.53 1.57", "Si 0.91 -2.53 -1.57"]}}, "run_times": ["r²SCAN relaxation of the host alone in the dipole's cell, with a search for lower electronic states, in our DFT code (576 atoms): 19 s on one H100.", "a search of a defect's sites and shapes, with the learned potential PET-MAD, 2 runs (576 atoms): 283 to 288 s each on 16 vCPUs (AMD EPYC, Intel Xeon).", "r²SCAN relaxation of the defect in the dipole's cell, with a search for lower electronic states, in our DFT code, 13 runs (576 atoms): 22 to 86 s each on one H100.", "relaxations with a learned potential, and not DFT, 7 runs (576 atoms): 5 to 13 s each on one shared H100.", "HSE06 single point of the defect in the dipole's cell, with a search for lower electronic states, in our DFT code, 3 runs (576 atoms): 33 to 36 s each on one H100.", "HSE06 single point of the host alone in the dipole's cell, with a search for lower electronic states, in our DFT code (576 atoms): 29 s on one H100.", "r²SCAN relaxation of carriers that the clean core traps, in the dipole's cell, with a search for lower electronic states, in our DFT code, 2 runs (576 atoms): 24 to 63 s each on one H100.", "dielectric-dependent r²SCAN hybrid single point of the defect in the dipole's cell, with a search for lower electronic states, in our DFT code (576 atoms): 45 s on one H100.", "dielectric-dependent r²SCAN hybrid single point of the host alone in the dipole's cell, with a search for lower electronic states, in our DFT code (576 atoms): 43 s on one H100.", "r²SCAN relaxation of the host alone in the perfect supercell, with a search for lower electronic states, in our DFT code (576 atoms): 245 s on 16 vCPUs (AMD EPYC).", "r²SCAN relaxation of the defect in the perfect supercell, with a search for lower electronic states, in our DFT code, 3 runs (576 atoms): 21 to 105 s each on one H100.", "HSE06 single point of the defect in the perfect supercell, with a search for lower electronic states, in our DFT code, 2 runs (576 atoms): 31 to 34 s each on one H100.", "HSE06 single point of the host alone in the perfect supercell, with a search for lower electronic states, in our DFT code (576 atoms): 29 s on one H200.", "dielectric-dependent r²SCAN hybrid single point of the defect in the perfect supercell, with a search for lower electronic states, in our DFT code (576 atoms): 42 s on one H100.", "dielectric-dependent r²SCAN hybrid single point of the host alone in the perfect supercell, with a search for lower electronic states, in our DFT code (576 atoms): 36 s on one H200."]}